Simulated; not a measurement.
{"material": "amorphous SiO₂/largely crystalline HfO₂ with an oxide layer of 75% Dy and 25% Y", "family": "dipole layers between amorphous silica and largely crystalline hafnia", "design": {"dopant": "Y", "codopant": "Dy", "share": 75}, "added_cations_1e14_per_cm2": {"Dy": 5.44, "Y": 1.81}, "method": "Learned potentials made this structure. NEP89 quenched the two films, and PET-MAD relaxed them, and then, with every mass set to 25 u, melted the middle of the stack at 5000 K, held it at 3200 K for 4.5 ps, cooled it to 1400 K in 9 ps and then to 100 K, and relaxed it. r²SCAN in our DFT code at 500 eV (PAW, Γ point, dipole correction) then relaxed it for up to 12 steps, towards 0.12 eV/Å. Atoms tagged 0 stayed where the potentials put them, and those tagged 2 moved as one body. The undoped stacks' and crystalline oxides' values were calculated beforehand in our DFT code, with the same PAW files. A threshold shift is the vacuum step of a blank, which is the same stack with a layer of HfO₂, less this stack's. The learned potential is poor for open 4f shells, so it melted Y in place of Dy, and only the DFT relaxation tells the two apart. There Dy is trivalent, with its 4f electrons held in the core, so their levels are left out of the gap.", "check_against_measurements": "This method missed its check: for six elements, differences between mean shifts were 0.32 V off, where 0.25 was allowed and predicting no change gives 0.44. That supports a large change's direction, and not its size. The other quantities are unchecked. Measured with Dy alone, in other stacks: about −0.25 V from a 1 nm cap, of which an unknown share reached the interface (Van Elshocht et al., Journal of Vacuum Science and Technology B 27, 209, 2009). Measured with Y alone, in other stacks: −0.14 V for 0.1 nm of its oxide, and −0.22 V for 0.7 nm (Zheng et al., IEEE Transactions on Electron Devices, 2022).", "limits": "There is no silicon channel, gate metal or fixed charge, and the layer was put at the interface by hand. The potentials have no explicit long-range electrostatics. PET-MAD's energies favour large dipoles more than r²SCAN's do, so it probably exaggerates differences between layers. The slab's free faces can set its gap. The melt's height is fixed by an assumed volume for each oxide, which the added thickness mostly repeats.", "note": "This is one small glass. Its step scatters from glass to glass by 0.6 to 1.2 V, depending on the layer, so only the mean of many is a prediction. A state's shares are as our DFT code divides it among the atoms, and another division would give other shares.", "caution": "Some of these results are doubtful; see the notes after them.", "zero_of_the_shifts": "The blank only adds HfO₂ to HfO₂, which should shift nothing, yet its vacuum step lies 0.26 ± 0.05 V from that of the stack with no layer, for an unknown cause. So the zero of these shifts is unsure by about that much, and those from the blank were mostly more negative than the measured ones.", "threshold_shift_of_all_cells_V": {"mean": -0.321, "standard_error": 0.068, "cells": 128, "mean_from_the_stack_with_no_layer": -0.056}, "r2SCAN": {"vacuum_step_hafnia_less_silica_eV": -2.695, "slab_gap_eV": 3.586, "highest_filled_state_shares": {"Si": 0.04, "O": 0.95, "Hf": 0.0, "Dy": 0.01, "Y": 0.0}, "lowest_empty_state_shares": {"Si": 0.0, "O": 0.39, "Hf": 0.6, "Dy": 0.0, "Y": 0.0}, "threshold_shift_V": 1.002, "largest_force_left_eV_per_angstrom": 0.063, "dopants": {"Dy": {"effective_coordination_number": 5.77, "oxygen_bond_angstrom": 2.296, "share_of_its_oxygens_on_Si": 0.54, "share_of_its_oxygens_on_Hf": 0.5}, "Y": {"effective_coordination_number": 4.53, "oxygen_bond_angstrom": 2.188, "share_of_its_oxygens_on_Si": 0.8, "share_of_its_oxygens_on_Hf": 0.1}}, "Si_O_Si_bridges": 40, "oxygens_on_one_Si": 16, "O_O_bonds": 0}, "structure_from_the_learned_potentials": {"cell_angstrom": [10.5, 10.5, 29.0], "elements": "Si O O O O O Si O O O O O Si Si O Si O O O Si O O O Si O Si Si Si O O Si Si O Si Si Si O O O Si Si O Si O O Si O O O O O Si O Si O O O O Si O Si O Si O O O O O O O O O O O O O O O Hf Hf O O O O O Hf Hf Hf Hf O O O O O O O Hf O Hf Hf O Hf O Hf Hf O O O O O Hf O O O O O O Hf O O O Hf O O Hf Hf O Hf O O Hf O Hf Hf O Hf O O O O O O Hf Hf O Dy O Dy O O Dy Y O O O Dy O Dy Dy O O O O Y", "tags": "11011111001111111000010010000111011000100000100000101010101000101110011111122212122121211121221121222221222111211212211212111112221221221112221111111111111111111111", "positions_angstrom": [[0.045, 2.051, 11.607], [4.038, 4.034, 17.951], [5.498, 1.942, 7.705], [5.058, 4.892, 11.436], [9.189, 8.447, 16.759], [3.516, 7.614, 10.12], [2.433, 6.671, 9.365], [8.943, 1.699, 12.01], [8.62, 5.064, 6.605], [3.021, 6.167, 7.911], [5.032, 9.93, 14.21], [8.188, 3.78, 10.729], [4.795, 8.409, 10.706], [7.705, 2.776, 11.937], [1.461, 5.871, 12.854], [9.504, 7.809, 15.332], [5.454, 7.527, 11.961], [2.45, 4.68, 5.702], [6.457, 4.384, 7.934], [3.416, 8.642, 6.166], [3.221, 0.674, 7.345], [8.26, 5.896, 9.128], [1.993, 8.897, 6.962], [6.089, 3.212, 6.883], [6.435, 9.084, 16.465], [8.752, 9.887, 7.227], [2.376, 6.126, 6.397], [6.188, 8.374, 7.717], [5.011, 3.895, 5.879], [3.685, 1.43, 13.231], [0.925, 5.179, 11.529], [3.84, 10.256, 13.148], [9.232, 0.253, 5.928], [8.508, 5.359, 10.621], [3.726, 2.352, 14.683], [0.744, 7.982, 7.489], [3.233, 3.182, 7.698], [9.786, 8.64, 7.4], [1.103, 7.562, 9.019], [7.53, 5.58, 7.721], [8.826, 3.444, 6.506], [0.48, 1.343, 7.545], [0.002, 1.269, 5.986], [3.533, 9.895, 5.136], [2.0, 5.423, 10.302], [3.462, 3.5, 6.098], [7.404, 2.807, 6.035], [4.726, 8.61, 7.1], [8.807, 0.345, 8.547], [3.287, 2.171, 5.192], [0.656, 3.58, 11.664], [3.953, 1.818, 8.247], [0.244, 8.574, 14.533], [2.821, 0.724, 5.739], [9.982, 5.791, 11.083], [9.991, 2.781, 5.579], [4.246, 9.702, 11.637], [9.069, 2.975, 8.049], [5.964, 5.95, 12.169], [6.768, 6.92, 7.299], [9.789, 1.638, 8.606], [0.836, 6.633, 6.559], [1.349, 9.738, 15.013], [7.237, 9.408, 7.053], [3.82, 1.735, 9.812], [0.037, 1.714, 10.022], [7.909, 3.413, 13.407], [3.229, 7.18, 5.485], [1.272, 0.677, 5.225], [7.534, 6.056, 11.719], [6.287, 2.13, 11.682], [5.85, 8.57, 9.408], [7.102, 5.075, 16.406], [8.976, 5.248, 20.23], [9.026, 1.862, 20.164], [10.174, 5.323, 23.815], [2.117, 5.329, 23.854], [7.685, 3.581, 22.046], [5.063, 3.733, 19.677], [0.969, 0.074, 23.435], [0.565, 0.523, 15.494], [10.212, 3.573, 21.858], [2.118, 8.822, 23.854], [6.287, 5.354, 19.882], [4.919, 5.335, 23.796], [10.356, 0.167, 19.758], [3.55, 8.828, 22.32], [10.479, 3.511, 19.771], [0.132, 4.724, 16.711], [3.226, 3.848, 14.434], [4.92, 1.834, 23.798], [1.495, 7.37, 18.812], [10.211, 7.075, 21.858], [4.96, 7.08, 21.837], [9.28, 3.54, 18.03], [1.087, 1.857, 19.875], [8.802, 5.331, 22.342], [4.058, 7.048, 18.2], [8.802, 1.831, 22.342], [0.97, 7.076, 23.437], [7.688, 7.083, 22.047], [6.21, 0.083, 23.43], [4.919, 8.832, 23.794], [2.765, 8.753, 18.075], [0.971, 3.574, 23.437], [2.431, 0.075, 22.036], [4.959, 3.578, 21.841], [7.798, 1.452, 16.079], [9.637, 6.027, 17.951], [3.787, 5.326, 20.226], [6.212, 3.582, 23.429], [4.047, 10.408, 17.956], [3.821, 8.859, 20.128], [7.359, 5.333, 23.859], [1.474, 10.183, 18.663], [2.434, 3.578, 22.039], [10.175, 8.831, 23.814], [7.697, 9.038, 17.985], [5.304, 2.576, 15.098], [2.121, 1.824, 23.854], [9.114, 0.134, 18.217], [6.212, 7.082, 23.426], [6.71, 3.255, 18.614], [1.075, 5.24, 20.02], [5.408, 7.175, 19.713], [7.728, 5.163, 18.364], [4.172, 6.8, 15.155], [3.551, 1.827, 22.322], [7.362, 1.834, 23.864], [7.684, 0.084, 22.048], [2.56, 5.484, 18.567], [7.359, 8.834, 23.86], [3.55, 5.33, 22.322], [5.082, 10.47, 19.715], [2.431, 7.078, 22.035], [8.802, 8.833, 22.34], [9.421, 8.741, 20.064], [4.103, 1.857, 19.983], [1.953, 5.648, 16.581], [4.958, 0.081, 21.841], [10.179, 1.825, 23.81], [10.21, 0.071, 21.855], [10.269, 6.858, 19.717], [8.071, 1.846, 17.971], [2.439, 9.633, 13.739], [2.051, 6.771, 14.675], [6.519, 0.551, 18.358], [9.55, 1.713, 14.416], [1.348, 3.68, 18.065], [9.91, 3.66, 15.256], [4.899, 4.792, 15.7], [5.926, 7.949, 14.63], [3.226, 1.461, 15.945], [6.422, 8.963, 19.813], [7.126, 7.114, 18.403], [8.242, 5.204, 14.475], [8.151, 7.56, 14.474], [2.516, 1.695, 18.103], [5.575, 0.612, 16.17], [2.174, 8.855, 16.156], [10.153, 6.284, 15.343], [6.111, 5.739, 13.791], [0.679, 1.308, 12.849], [4.356, 2.868, 11.492]]}, "structure_after_r2SCAN": {"cell_angstrom": [10.5, 10.5, 29.0], "elements": "Si O O O O O Si O O O O O Si Si O Si O O O Si O O O Si O Si Si Si O O Si Si O Si Si Si O O O Si Si O Si O O Si O O O O O Si O Si O O O O Si O Si O Si O O O O O O O O O O O O O O O Hf Hf O O O O O Hf Hf Hf Hf O O O O O O O Hf O Hf Hf O Hf O Hf Hf O O O O O Hf O O O O O O Hf O O O Hf O O Hf Hf O Hf O O Hf O Hf Hf O Hf O O O O O O Hf Hf O Dy O Dy O O Dy Y O O O Dy O Dy Dy O O O O Y", "tags": "11011111001111111000010010000111011000100000100000101010101000101110011111122212122121211121221121222221222111211212211212111112221221221112221111111111111111111111", "positions_angstrom": [[0.176, 1.983, 11.536], [4.274, 3.953, 17.606], [5.498, 1.942, 7.705], [5.218, 4.953, 11.196], [9.422, 8.392, 16.478], [3.556, 7.561, 10.12], [2.45, 6.657, 9.347], [9.062, 1.677, 11.951], [8.62, 5.064, 6.605], [3.021, 6.167, 7.911], [5.221, 9.96, 13.991], [8.32, 3.742, 10.633], [4.853, 8.376, 10.621], [7.796, 2.732, 11.817], [1.646, 5.835, 12.724], [9.696, 7.834, 15.013], [5.589, 7.535, 11.862], [2.45, 4.68, 5.702], [6.457, 4.384, 7.934], [3.416, 8.642, 6.166], [3.221, 0.674, 7.345], [8.323, 5.906, 9.092], [1.993, 8.897, 6.962], [6.089, 3.212, 6.883], [6.675, 9.068, 16.186], [8.752, 9.887, 7.227], [2.376, 6.126, 6.397], [6.188, 8.374, 7.717], [5.011, 3.895, 5.879], [3.868, 1.433, 13.004], [1.048, 5.096, 11.461], [4.005, 10.28, 12.957], [9.232, 0.253, 5.928], [8.634, 5.319, 10.545], [3.978, 2.362, 14.42], [0.744, 7.982, 7.489], [3.233, 3.182, 7.698], [9.786, 8.64, 7.4], [1.119, 7.553, 9.026], [7.53, 5.58, 7.721], [8.826, 3.444, 6.506], [0.48, 1.343, 7.545], [0.002, 1.269, 5.986], [3.533, 9.895, 5.136], [2.071, 5.338, 10.207], [3.462, 3.5, 6.098], [7.404, 2.807, 6.035], [4.726, 8.61, 7.1], [8.807, 0.345, 8.547], [3.287, 2.171, 5.192], [0.784, 3.505, 11.662], [3.953, 1.818, 8.247], [0.369, 8.704, 14.237], [2.821, 0.724, 5.739], [10.1, 5.712, 11.054], [9.991, 2.781, 5.579], [4.349, 9.699, 11.471], [9.069, 2.975, 8.049], [6.095, 5.957, 12.013], [6.768, 6.92, 7.299], [9.789, 1.638, 8.606], [0.836, 6.633, 6.559], [1.49, 9.814, 14.787], [7.237, 9.408, 7.053], [3.814, 1.724, 9.81], [0.122, 1.703, 9.964], [7.941, 3.372, 13.284], [3.229, 7.18, 5.485], [1.272, 0.677, 5.225], [7.696, 6.022, 11.674], [6.376, 2.122, 11.494], [5.905, 8.55, 9.369], [7.324, 5.078, 16.082], [9.255, 5.162, 19.865], [9.285, 1.801, 19.799], [10.474, 5.233, 23.443], [2.417, 5.239, 23.482], [7.985, 3.491, 21.674], [5.318, 3.653, 19.309], [1.269, -0.017, 23.063], [0.781, 0.599, 15.384], [10.511, 3.482, 21.486], [2.418, 8.732, 23.482], [6.543, 5.27, 19.511], [5.218, 5.245, 23.424], [10.634, 0.088, 19.396], [3.849, 8.738, 21.948], [10.734, 3.467, 19.383], [0.392, 4.726, 16.319], [3.514, 3.844, 14.056], [5.22, 1.744, 23.426], [1.767, 7.296, 18.472], [10.511, 6.985, 21.486], [5.26, 6.99, 21.466], [9.529, 3.486, 17.642], [1.322, 1.802, 19.499], [9.102, 5.24, 21.97], [4.333, 6.955, 17.83], [9.101, 1.741, 21.97], [1.269, 6.985, 23.065], [7.987, 6.992, 21.675], [6.51, -0.007, 23.058], [5.219, 8.742, 23.422], [3.038, 8.673, 17.737], [1.27, 3.484, 23.065], [2.731, -0.015, 21.664], [5.259, 3.488, 21.47], [8.023, 1.376, 15.809], [9.905, 5.966, 17.598], [4.055, 5.247, 19.864], [6.511, 3.492, 23.057], [4.31, 10.336, 17.591], [4.083, 8.762, 19.764], [7.659, 5.242, 23.487], [1.78, 10.1, 18.389], [2.733, 3.488, 21.668], [10.474, 8.741, 23.442], [7.941, 8.996, 17.683], [5.535, 2.59, 14.872], [2.42, 1.734, 23.482], [9.38, 0.068, 17.885], [6.511, 6.992, 23.055], [6.959, 3.189, 18.259], [1.345, 5.171, 19.677], [5.676, 7.092, 19.346], [7.978, 5.101, 17.998], [4.355, 6.884, 14.9], [3.85, 1.737, 21.95], [7.661, 1.744, 23.492], [7.983, -0.006, 21.676], [2.811, 5.405, 18.214], [7.658, 8.744, 23.488], [3.849, 5.24, 21.95], [5.326, 10.392, 19.358], [2.73, 6.988, 21.663], [9.101, 8.743, 21.969], [9.682, 8.663, 19.72], [4.349, 1.776, 19.632], [2.229, 5.621, 16.219], [5.258, -0.009, 21.469], [10.478, 1.734, 23.439], [10.509, -0.019, 21.483], [10.538, 6.791, 19.347], [8.335, 1.79, 17.695], [2.617, 9.66, 13.559], [2.259, 6.917, 14.416], [6.782, 0.509, 18.082], [9.684, 1.7, 14.255], [1.589, 3.642, 17.692], [10.108, 3.7, 14.883], [5.075, 4.838, 15.414], [6.12, 7.976, 14.356], [3.452, 1.463, 15.657], [6.665, 8.891, 19.484], [7.407, 7.057, 18.095], [8.436, 5.232, 14.139], [8.339, 7.591, 14.173], [2.751, 1.623, 17.764], [5.817, 0.616, 15.899], [2.284, 8.853, 15.898], [10.386, 6.331, 15.016], [6.231, 5.714, 13.623], [0.811, 1.161, 12.72], [4.457, 2.96, 11.36]]}, "notes_on_the_results": {"known_limit": "Where our DFT code holds a lanthanide's 4f shell in the core, it uses pslibrary's PAW files with an added f projector. That projector was set by agreement with VASP, so a repeat in VASP isn't wholly independent. "}, "run_times": ["melt and quench of 2 cells with the learned potential PET-MAD, 64 runs (164 atoms): 2,912 to 4,964 s each on 4 vCPUs (AMD EPYC, Intel Xeon).", "r²SCAN relaxation in our DFT code, 128 runs (164 atoms): 131 to 1,145 s each on 16 vCPUs (AMD EPYC, Intel Xeon).", "HSE06 single point in our DFT code, 4 runs (164 atoms): 548 to 1,209 s each on 16 vCPUs (AMD EPYC, Intel Xeon)."]}